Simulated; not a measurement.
{"material": "amorphous Al₀.₈Lu₀.₂O₁.₅ on GaN", "family": "amorphous insulators on GaN and silicon carbide", "design": {"channel": "GaN", "host": "Al", "guest": "Lu", "share": 0.2, "nitrogen": 0}, "what": "one periodic stack of amorphous Al₀.₈Lu₀.₂O₁.₅ and GaN(0001), with two interfaces", "formula": "Al40Ga120Lu10H18N120O84", "method": "Quenched from the melt with the learned potential PET-MAD, and partly relaxed in r²SCAN with the channel's inner planes held. The barriers use this stack's line-up, HSE06 edges for the channel, and dielectric-dependent PBE0 edges for the vibrating glass. The channel is two mirrored halves, whose backs are capped with hydrogen and face each other across a gap.", "check_against_measurements": {"summary": "Barriers for holes were compared with 18 photoemission values from three groups, mostly of simple oxides on GaN. A change of insulator within one group's values was 0.63 eV off, against 1.03 eV for predicting no change, but among the metal oxides alone it was hardly better than predicting no change. Barriers for electrons failed the same check (1.6 eV off, no better than no change), and oxynitrides, the interface's own dipole and the other properties are unchecked.", "properties": {"barrier for holes": {"bar": "missed, with an error in a change of 0.63 eV, where 0.5 was allowed and predicting no change gives 1.03", "least_change_taken_as_resolved": "0.65 eV"}}, "failed": {"barrier for electrons": "an error in a change of 1.63 eV, against a bar of 0.50 and 1.60 for predicting no change"}}, "known_limit": "Against 12 measured cases on GaN and SiC, ten of this method's conduction edges were within about 0.8 eV, as often high as low. MgO's was about 3 eV too low, and that of an oxide of Al and Ti 1.5 eV too high. So a change in the barrier for electrons between insulators was no better than predicting none.", "caveats": ["By our own rule, a cell is partly crystallised if its cations' strongest Bragg peak is over half a perfect crystal's. Glassy ones have 0.15 to 0.4 of it, and some lie between.", "The hybrid's gaps of these glasses can miss those of real films by about 2 eV either way. Silica's is 9.9 eV against a measured 8.9 (Afanas'ev and Stesmans, 2000), and MgO's barriers on GaN are 2.3 eV for holes and 0.1 for electrons, against a measured 1.2 and 2.8 (Supardan and colleagues, 2019)."], "against_photoemission": "This very pair wasn't compared. In the check's Al₂O₃ on GaN, the insulator's conduction edge over the channel's valence edge is 0.13 eV above the median of 3 series of measurements (whose values span 0.8 eV), and the barrier for holes is within 0.1 eV of the median of 2 series of measurements (whose values span 0.8 eV). This design may miss by another amount.", "quench_ps": 13.8, "partly_crystallised": false, "strongest_bragg_peak_of_the_cations": 0.244, "barriers_ev": {"electrons": 2.109, "holes": 1.633}, "r2scan_gap_at_one_k_point_ev": 1.995, "largest_force_left_ev_angstrom": 0.093, "structure_from_learned_potential": {"lattice_angstrom": [[9.567, 5.524, 0.0], [-9.567, 5.524, 0.0], [0.0, 0.0, 46.285]], "sites_fractional": [["Ga", 0.9982, 0.5, 0.6058], ["Ga", 0.1673, 0.831, 0.6044], ["Ga", 0.0004, 0.9951, 0.6053], ["Ga", 0.1703, 0.3334, 0.6049], ["Ga", 0.3328, 0.6641, 0.6061], ["Ga", 0.3424, 0.1633, 0.607], ["Ga", 0.502, 0.5001, 0.6034], ["Ga", 0.6679, 0.8323, 0.6044], ["Ga", 0.5, 0.9944, 0.6077], ["Ga", 0.6688, 0.3319, 0.6046], ["Ga", 0.8349, 0.6661, 0.6041], ["Ga", 0.8391, 0.1643, 0.6074], ["N", 0.1668, 0.6635, 0.5921], ["N", 0.3367, 0.9971, 0.5917], ["N", 0.1716, 0.1641, 0.594], ["N", 0.3345, 0.4987, 0.5914], ["N", 0.5004, 0.8299, 0.5923], ["N", 0.5013, 0.3328, 0.5918], ["N", 0.6689, 0.6667, 0.5914], ["N", 0.8344, 0.9991, 0.5917], ["N", 0.6695, 0.1619, 0.5941], ["N", 0.8336, 0.4996, 0.591], ["N", 0.0006, 0.83, 0.5911], ["N", 0.0014, 0.3326, 0.5931], ["Ga", 0.1667, 0.6662, 0.5499], ["Ga", 0.3341, 0.9998, 0.5499], ["Ga", 0.1679, 0.1661, 0.5506], ["Ga", 0.3332, 0.5002, 0.5495], ["Ga", 0.4996, 0.8331, 0.5501], ["Ga", 0.4998, 0.3327, 0.5497], ["Ga", 0.6673, 0.667, 0.5492], ["Ga", 0.8335, 0.0003, 0.5498], ["Ga", 0.6669, 0.1651, 0.5507], ["Ga", 0.8336, 0.5001, 0.5494], ["Ga", 0.0002, 0.8328, 0.5494], ["Ga", 0.9997, 0.3332, 0.5502], ["N", 0.0, 0.5, 0.5363], ["N", 0.1667, 0.8333, 0.5363], ["N", 0.0, 0.0, 0.5363], ["N", 0.1667, 0.3333, 0.5363], ["N", 0.3333, 0.6667, 0.5363], ["N", 0.3333, 0.1667, 0.5363], ["N", 0.5, 0.5, 0.5363], ["N", 0.6667, 0.8333, 0.5363], ["N", 0.5, 0.0, 0.5363], ["N", 0.6667, 0.3333, 0.5363], ["N", 0.8333, 0.6667, 0.5363], ["N", 0.8333, 0.1667, 0.5363], ["Ga", 0.0, 0.5, 0.494], ["Ga", 0.1667, 0.8333, 0.494], ["Ga", 0.0, 0.0, 0.494], ["Ga", 0.1667, 0.3333, 0.494], ["Ga", 0.3333, 0.6667, 0.494], ["Ga", 0.3333, 0.1667, 0.494], ["Ga", 0.5, 0.5, 0.494], ["Ga", 0.6667, 0.8333, 0.494], ["Ga", 0.5, 0.0, 0.494], ["Ga", 0.6667, 0.3333, 0.494], ["Ga", 0.8333, 0.6667, 0.494], ["Ga", 0.8333, 0.1667, 0.494], ["N", 0.1667, 0.6667, 0.4801], ["N", 0.3333, 1.0, 0.4801], ["N", 0.1667, 0.1667, 0.4801], ["N", 0.3333, 0.5, 0.4801], ["N", 0.5, 0.8333, 0.4801], ["N", 0.5, 0.3333, 0.4801], ["N", 0.6667, 0.6667, 0.4801], ["N", 0.8333, 1.0, 0.4801], ["N", 0.6667, 0.1667, 0.4801], ["N", 0.8333, 0.5, 0.4801], ["N", 0.0, 0.8333, 0.4801], ["N", 1.0, 0.3333, 0.4801], ["Ga", 0.1667, 0.6667, 0.4379], ["Ga", 0.3333, 1.0, 0.4379], ["Ga", 0.1667, 0.1667, 0.4379], ["Ga", 0.3333, 0.5, 0.4379], ["Ga", 0.5, 0.8333, 0.4379], ["Ga", 0.5, 0.3333, 0.4379], ["Ga", 0.6667, 0.6667, 0.4379], ["Ga", 0.8333, 1.0, 0.4379], ["Ga", 0.6667, 0.1667, 0.4379], ["Ga", 0.8333, 0.5, 0.4379], ["Ga", 0.0, 0.8333, 0.4379], ["Ga", 1.0, 0.3333, 0.4379], ["N", 0.0, 0.5, 0.424], ["N", 0.1667, 0.8333, 0.424], ["N", 0.0, 0.0, 0.424], ["N", 0.1667, 0.3333, 0.424], ["N", 0.3333, 0.6667, 0.424], ["N", 0.3333, 0.1667, 0.424], ["N", 0.5, 0.5, 0.424], ["N", 0.6667, 0.8333, 0.424], ["N", 0.5, 0.0, 0.424], ["N", 0.6667, 0.3333, 0.424], ["N", 0.8333, 0.6667, 0.424], ["N", 0.8333, 0.1667, 0.424], ["Ga", 0.0, 0.5, 0.3817], ["Ga", 0.1667, 0.8333, 0.3817], ["Ga", 0.0, 0.0, 0.3817], ["Ga", 0.1667, 0.3333, 0.3817], ["Ga", 0.3333, 0.6667, 0.3817], ["Ga", 0.3333, 0.1667, 0.3817], ["Ga", 0.5, 0.5, 0.3817], ["Ga", 0.6667, 0.8333, 0.3817], ["Ga", 0.5, 0.0, 0.3817], ["Ga", 0.6667, 0.3333, 0.3817], ["Ga", 0.8333, 0.6667, 0.3817], ["Ga", 0.8333, 0.1667, 0.3817], ["N", 0.1667, 0.6667, 0.3679], ["N", 0.3333, 1.0, 0.3679], ["N", 0.1667, 0.1667, 0.3679], ["N", 0.3333, 0.5, 0.3679], ["N", 0.5, 0.8333, 0.3679], ["N", 0.5, 0.3333, 0.3679], ["N", 0.6667, 0.6667, 0.3679], ["N", 0.8333, 1.0, 0.3679], ["N", 0.6667, 0.1667, 0.3679], ["N", 0.8333, 0.5, 0.3679], ["N", 0.0, 0.8333, 0.3679], ["N", 1.0, 0.3333, 0.3679], ["H", 0.3333, 1.0, 0.3459], ["H", 0.1667, 0.1667, 0.3459], ["H", 0.3333, 0.5, 0.3459], ["H", 0.5, 0.8333, 0.3459], ["H", 0.6667, 0.6667, 0.3459], ["H", 0.6667, 0.1667, 0.3459], ["H", 0.8333, 0.5, 0.3459], ["H", 0.0, 0.8333, 0.3459], ["H", 1.0, 0.3333, 0.3459], ["Ga", 0.0044, 0.5069, 0.0012], ["Ga", 0.1701, 0.8444, 0.0001], ["Ga", 0.0062, 0.0138, 0.9999], ["Ga", 0.1717, 0.3394, 0.001], ["Ga", 0.3335, 0.6676, 0.0023], ["Ga", 0.3451, 0.177, 0.9998], ["Ga", 0.5036, 0.5048, 0.9988], ["Ga", 0.6726, 0.8482, 0.9987], ["Ga", 0.4973, 0.0007, 0.0014], ["Ga", 0.669, 0.342, 0.9977], ["Ga", 0.8396, 0.6756, 0.9981], ["Ga", 0.8375, 0.1764, 0.0016], ["N", 0.1694, 0.6766, 0.0138], ["N", 0.3346, 0.005, 0.0151], ["N", 0.1746, 0.1735, 0.0135], ["N", 0.338, 0.5038, 0.0147], ["N", 0.5026, 0.8357, 0.0144], ["N", 0.5083, 0.3427, 0.0146], ["N", 0.6732, 0.6788, 0.0114], ["N", 0.8382, 0.0089, 0.0138], ["N", 0.6656, 0.1719, 0.0127], ["N", 0.8365, 0.5081, 0.013], ["N", 0.0023, 0.8429, 0.0132], ["N", 0.0042, 0.3399, 0.0153], ["Ga", 0.1669, 0.6683, 0.0562], ["Ga", 0.3332, 0.0006, 0.0565], ["Ga", 0.1683, 0.1675, 0.0559], ["Ga", 0.3344, 0.4999, 0.0564], ["Ga", 0.5008, 0.8336, 0.0563], ["Ga", 0.5014, 0.3345, 0.0559], ["Ga", 0.6676, 0.6682, 0.0548], ["Ga", 0.8338, 0.0005, 0.0561], ["Ga", 0.6661, 0.168, 0.0556], ["Ga", 0.8331, 0.501, 0.0555], ["Ga", 0.0001, 0.8342, 0.0556], ["Ga", 0.0009, 0.3342, 0.0567], ["N", 0.0, 0.5, 0.0699], ["N", 0.1667, 0.8333, 0.0699], ["N", 0.0, 0.0, 0.0699], ["N", 0.1667, 0.3333, 0.0699], ["N", 0.3333, 0.6667, 0.0699], ["N", 0.3333, 0.1667, 0.0699], ["N", 0.5, 0.5, 0.0699], ["N", 0.6667, 0.8333, 0.0699], ["N", 0.5, 0.0, 0.0699], ["N", 0.6667, 0.3333, 0.0699], ["N", 0.8333, 0.6667, 0.0699], ["N", 0.8333, 0.1667, 0.0699], ["Ga", 0.0, 0.5, 0.1122], ["Ga", 0.1667, 0.8333, 0.1122], ["Ga", 0.0, 0.0, 0.1122], ["Ga", 0.1667, 0.3333, 0.1122], ["Ga", 0.3333, 0.6667, 0.1122], ["Ga", 0.3333, 0.1667, 0.1122], ["Ga", 0.5, 0.5, 0.1122], ["Ga", 0.6667, 0.8333, 0.1122], ["Ga", 0.5, 0.0, 0.1122], ["Ga", 0.6667, 0.3333, 0.1122], ["Ga", 0.8333, 0.6667, 0.1122], ["Ga", 0.8333, 0.1667, 0.1122], ["N", 0.1667, 0.6667, 0.1261], ["N", 0.3333, 1.0, 0.1261], ["N", 0.1667, 0.1667, 0.1261], ["N", 0.3333, 0.5, 0.1261], ["N", 0.5, 0.8333, 0.1261], ["N", 0.5, 0.3333, 0.1261], ["N", 0.6667, 0.6667, 0.1261], ["N", 0.8333, 1.0, 0.1261], ["N", 0.6667, 0.1667, 0.1261], ["N", 0.8333, 0.5, 0.1261], ["N", 0.0, 0.8333, 0.1261], ["N", 1.0, 0.3333, 0.1261], ["Ga", 0.1667, 0.6667, 0.1683], ["Ga", 0.3333, 1.0, 0.1683], ["Ga", 0.1667, 0.1667, 0.1683], ["Ga", 0.3333, 0.5, 0.1683], ["Ga", 0.5, 0.8333, 0.1683], ["Ga", 0.5, 0.3333, 0.1683], ["Ga", 0.6667, 0.6667, 0.1683], ["Ga", 0.8333, 1.0, 0.1683], ["Ga", 0.6667, 0.1667, 0.1683], ["Ga", 0.8333, 0.5, 0.1683], ["Ga", 0.0, 0.8333, 0.1683], ["Ga", 1.0, 0.3333, 0.1683], ["N", 0.0, 0.5, 0.1822], ["N", 0.1667, 0.8333, 0.1822], ["N", 0.0, 0.0, 0.1822], ["N", 0.1667, 0.3333, 0.1822], ["N", 0.3333, 0.6667, 0.1822], ["N", 0.3333, 0.1667, 0.1822], ["N", 0.5, 0.5, 0.1822], ["N", 0.6667, 0.8333, 0.1822], ["N", 0.5, 0.0, 0.1822], ["N", 0.6667, 0.3333, 0.1822], ["N", 0.8333, 0.6667, 0.1822], ["N", 0.8333, 0.1667, 0.1822], ["Ga", 0.0, 0.5, 0.2245], ["Ga", 0.1667, 0.8333, 0.2245], ["Ga", 0.0, 0.0, 0.2245], ["Ga", 0.1667, 0.3333, 0.2245], ["Ga", 0.3333, 0.6667, 0.2245], ["Ga", 0.3333, 0.1667, 0.2245], ["Ga", 0.5, 0.5, 0.2245], ["Ga", 0.6667, 0.8333, 0.2245], ["Ga", 0.5, 0.0, 0.2245], ["Ga", 0.6667, 0.3333, 0.2245], ["Ga", 0.8333, 0.6667, 0.2245], ["Ga", 0.8333, 0.1667, 0.2245], ["N", 0.1667, 0.6667, 0.2383], ["N", 0.3333, 1.0, 0.2383], ["N", 0.1667, 0.1667, 0.2383], ["N", 0.3333, 0.5, 0.2383], ["N", 0.5, 0.8333, 0.2383], ["N", 0.5, 0.3333, 0.2383], ["N", 0.6667, 0.6667, 0.2383], ["N", 0.8333, 1.0, 0.2383], ["N", 0.6667, 0.1667, 0.2383], ["N", 0.8333, 0.5, 0.2383], ["N", 0.0, 0.8333, 0.2383], ["N", 1.0, 0.3333, 0.2383], ["H", 0.3333, 1.0, 0.2603], ["H", 0.1667, 0.1667, 0.2603], ["H", 0.3333, 0.5, 0.2603], ["H", 0.5, 0.8333, 0.2603], ["H", 0.6667, 0.6667, 0.2603], ["H", 0.6667, 0.1667, 0.2603], ["H", 0.8333, 0.5, 0.2603], ["H", 0.0, 0.8333, 0.2603], ["H", 1.0, 0.3333, 0.2603], ["Al", 0.6632, 0.3665, 0.7209], ["Al", 0.0069, 0.3943, 0.8292], ["Al", 0.1349, 0.7113, 0.8252], ["O", 0.5738, 0.0584, 0.8169], ["O", 0.3664, 0.1402, 0.8244], ["O", 0.6008, 0.6698, 0.6943], ["O", 0.0302, 0.2595, 0.7496], ["O", 0.0097, 0.0316, 0.8612], ["O", 0.5416, 0.8327, 0.7844], ["O", 0.8432, 0.1917, 0.9619], ["O", 0.0072, 0.0292, 0.9586], ["O", 0.5071, 0.5229, 0.6442], ["O", 0.0467, 0.8248, 0.7335], ["Al", 0.0214, 0.8872, 0.945], ["Al", 0.9611, 0.6398, 0.7289], ["Al", 0.7421, 0.0567, 0.9359], ["Al", 0.5413, 0.1655, 0.9043], ["O", 0.5191, 0.0057, 0.7342], ["O", 0.3815, 0.073, 0.7727], ["O", 0.793, 0.8956, 0.7481], ["Al", 0.9805, 0.8606, 0.8712], ["O", 0.6962, 0.9878, 0.6932], ["Al", 0.6462, 0.1106, 0.7097], ["Lu", 0.1701, 0.1537, 0.8273], ["Al", 0.8565, 0.3534, 0.941], ["O", 0.5021, 0.804, 0.9122], ["O", 0.0408, 0.7968, 0.84], ["O", 0.474, 0.9546, 0.647], ["Al", 0.1686, 0.343, 0.7754], ["O", 0.9828, 0.2911, 0.8622], ["O", 0.3228, 0.641, 0.6457], ["O", 0.5143, 0.4915, 0.9607], ["O", 0.6107, 0.4322, 0.8467], ["O", 0.0911, 0.3202, 0.8095], ["Al", 0.8669, 0.6354, 0.9233], ["Al", 0.8307, 0.9748, 0.6634], ["Al", 0.179, 0.6105, 0.7641], ["O", 0.183, 0.3517, 0.6456], ["O", 0.3067, 0.8431, 0.8194], ["O", 0.2359, 0.0168, 0.6874], ["O", 0.6937, 0.1777, 0.9201], ["Al", 0.3289, 0.9667, 0.662], ["O", 0.4186, 0.4982, 0.8986], ["O", 0.3962, 0.1752, 0.9627], ["O", 0.5212, 0.7689, 0.7279], ["O", 0.8786, 0.1463, 0.6474], ["Al", 0.4249, 0.2516, 0.7735], ["O", 0.8902, 0.7166, 0.9581], ["O", 0.6736, 0.8227, 0.6457], ["O", 0.0688, 0.1459, 0.6885], ["O", 0.8125, 0.6541, 0.6459], ["Al", 0.6842, 0.5229, 0.7705], ["Al", 0.9662, 0.3478, 0.7279], ["O", 0.5197, 0.3642, 0.7418], ["O", 0.6954, 0.5724, 0.9138], ["O", 0.9602, 0.631, 0.6901], ["O", 0.9649, 0.9582, 0.6435], ["O", 0.8146, 0.3446, 0.8275], ["O", 0.2886, 0.7824, 0.7535], ["O", 0.3025, 0.8241, 0.6902], ["O", 0.7479, 0.0535, 0.8549], ["O", 0.8931, 0.4979, 0.9133], ["Al", 0.8835, 0.7916, 0.8192], ["O", 0.1679, 0.8451, 0.6438], ["O", 0.8463, 0.8695, 0.6914], ["O", 0.8777, 0.0721, 0.9124], ["O", 0.6799, 0.3553, 0.6436], ["O", 0.7776, 0.2773, 0.7243], ["Lu", 0.4431, 0.5393, 0.7301], ["Al", 0.3343, 0.3135, 0.9001], ["Al", 0.6917, 0.1698, 0.8428], ["Lu", 0.1439, 0.5941, 0.6783], ["O", 0.4957, 0.3042, 0.9091], ["O", 0.0168, 0.3705, 0.6912], ["Al", 0.5285, 0.2958, 0.6684], ["Lu", 0.0208, 0.8521, 0.676], ["Lu", 0.0196, 0.0011, 0.7544], ["O", 0.6063, 0.6229, 0.7634], ["O", 0.5521, 0.1952, 0.6966], ["O", 0.323, 0.2701, 0.8627], ["Al", 0.1682, 0.4963, 0.9453], ["O", 0.1647, 0.3447, 0.9615], ["O", 0.0166, 0.4976, 0.9619], ["O", 0.444, 0.9449, 0.9629], ["O", 0.7413, 0.8229, 0.8103], ["O", 0.8061, 0.6106, 0.8019], ["O", 0.6, 0.3633, 0.7912], ["Al", 0.7041, 0.8403, 0.7146], ["O", 0.4895, 0.6936, 0.8596], ["O", 0.7092, 0.3802, 0.9574], ["Al", 0.6734, 0.795, 0.7759], ["Lu", 0.2932, 0.9618, 0.7316], ["O", 0.9751, 0.5094, 0.645], ["Al", 0.6658, 0.6615, 0.6608], ["Al", 0.2311, 0.1698, 0.6984], ["O", 0.2798, 0.2736, 0.7843], ["Al", 0.8248, 0.5082, 0.6627], ["O", 0.3991, 0.1534, 0.6447], ["Al", 0.3444, 0.0143, 0.9468], ["Al", 0.5886, 0.4256, 0.9381], ["Al", 0.0332, 0.2554, 0.6683], ["Al", 0.9101, 0.1124, 0.8746], ["O", 0.0192, 0.9582, 0.7984], ["O", 0.2238, 0.1243, 0.7349], ["O", 0.3173, 0.5473, 0.6938], ["O", 0.27, 0.5139, 0.7606], ["O", 0.0813, 0.5931, 0.7946], ["Al", 0.4714, 0.8111, 0.948], ["O", 0.8113, 0.7532, 0.8575], ["O", 0.9865, 0.814, 0.9082], ["Lu", 0.0381, 0.4733, 0.8888], ["O", 0.1723, 0.8937, 0.9596], ["Lu", 0.5852, 0.8666, 0.8312], ["Lu", 0.6144, 0.5928, 0.8734], ["Al", 0.4692, 0.8527, 0.7531], ["Al", 0.7267, 0.4429, 0.8197], ["Al", 0.3451, 0.4598, 0.6646], ["O", 0.1716, 0.2066, 0.9132], ["O", 0.2292, 0.5792, 0.9094], ["O", 0.3764, 0.3286, 0.6839], ["Al", 0.4012, 0.0157, 0.808], ["O", 0.5763, 0.1921, 0.8662], ["O", 0.0897, 0.5615, 0.8471], ["Al", 0.0441, 0.1983, 0.9361], ["O", 0.3817, 0.0213, 0.9109], ["O", 0.6765, 0.457, 0.6879], ["O", 0.0075, 0.3397, 0.9235], ["O", 0.7918, 0.5252, 0.7419], ["O", 0.3277, 0.6521, 0.962], ["Lu", 0.4714, 0.7913, 0.6775], ["Al", 0.4001, 0.6481, 0.8943], ["O", 0.6551, 0.8997, 0.9595], ["O", 0.0491, 0.5391, 0.7351], ["Al", 0.4683, 0.2581, 0.8521]]}, "structure_after_r2scan": {"lattice_angstrom": [[9.567, 5.524, 0.0], [-9.567, 5.524, 0.0], [0.0, 0.0, 46.285]], "sites_fractional": [["Ga", 0.9957, 0.4981, 0.6061], ["Ga", 0.1645, 0.8289, 0.6045], ["Ga", 0.9971, 0.992, 0.6058], ["Ga", 0.1678, 0.331, 0.6052], ["Ga", 0.3298, 0.6616, 0.6066], ["Ga", 0.3395, 0.1608, 0.6072], ["Ga", 0.4988, 0.4975, 0.6038], ["Ga", 0.6651, 0.8298, 0.6047], ["Ga", 0.497, 0.9918, 0.6081], ["Ga", 0.6663, 0.3294, 0.6049], ["Ga", 0.8319, 0.6632, 0.6046], ["Ga", 0.8365, 0.1615, 0.6077], ["N", 0.1644, 0.6616, 0.5921], ["N", 0.3344, 0.9951, 0.5917], ["N", 0.1687, 0.1616, 0.594], ["N", 0.332, 0.4966, 0.5915], ["N", 0.498, 0.8276, 0.5925], ["N", 0.4988, 0.3305, 0.5919], ["N", 0.6662, 0.6642, 0.5916], ["N", 0.8319, 0.9966, 0.5918], ["N", 0.6672, 0.1597, 0.5942], ["N", 0.8311, 0.4974, 0.5911], ["N", 0.9974, 0.8274, 0.5912], ["N", 0.999, 0.3304, 0.5933], ["Ga", 0.1665, 0.666, 0.5502], ["Ga", 0.334, 0.9997, 0.5501], ["Ga", 0.1675, 0.1658, 0.5508], ["Ga", 0.333, 0.5001, 0.5497], ["Ga", 0.4993, 0.8329, 0.5504], ["Ga", 0.4995, 0.3325, 0.5499], ["Ga", 0.667, 0.6668, 0.5495], ["Ga", 0.8332, 1.0, 0.55], ["Ga", 0.6666, 0.1647, 0.551], ["Ga", 0.8334, 0.5, 0.5496], ["Ga", 0.9998, 0.8326, 0.5496], ["Ga", 0.9994, 0.333, 0.5505], ["N", 0.0, 0.5, 0.5363], ["N", 0.1667, 0.8333, 0.5363], ["N", 0.0, 0.0, 0.5363], ["N", 0.1667, 0.3333, 0.5363], ["N", 0.3333, 0.6667, 0.5363], ["N", 0.3333, 0.1667, 0.5363], ["N", 0.5, 0.5, 0.5363], ["N", 0.6667, 0.8333, 0.5363], ["N", 0.5, 0.0, 0.5363], ["N", 0.6667, 0.3333, 0.5363], ["N", 0.8333, 0.6667, 0.5363], ["N", 0.8333, 0.1667, 0.5363], ["Ga", 0.0, 0.5, 0.494], ["Ga", 0.1667, 0.8333, 0.494], ["Ga", 0.0, 0.0, 0.494], ["Ga", 0.1667, 0.3333, 0.494], ["Ga", 0.3333, 0.6667, 0.494], ["Ga", 0.3333, 0.1667, 0.494], ["Ga", 0.5, 0.5, 0.494], ["Ga", 0.6667, 0.8333, 0.494], ["Ga", 0.5, 0.0, 0.494], ["Ga", 0.6667, 0.3333, 0.494], ["Ga", 0.8333, 0.6667, 0.494], ["Ga", 0.8333, 0.1667, 0.494], ["N", 0.1667, 0.6667, 0.4801], ["N", 0.3333, 1.0, 0.4801], ["N", 0.1667, 0.1667, 0.4801], ["N", 0.3333, 0.5, 0.4801], ["N", 0.5, 0.8333, 0.4801], ["N", 0.5, 0.3333, 0.4801], ["N", 0.6667, 0.6667, 0.4801], ["N", 0.8333, 1.0, 0.4801], ["N", 0.6667, 0.1667, 0.4801], ["N", 0.8333, 0.5, 0.4801], ["N", 0.0, 0.8333, 0.4801], ["N", 1.0, 0.3333, 0.4801], ["Ga", 0.1667, 0.6667, 0.4379], ["Ga", 0.3333, 1.0, 0.4379], ["Ga", 0.1667, 0.1667, 0.4379], ["Ga", 0.3333, 0.5, 0.4379], ["Ga", 0.5, 0.8333, 0.4379], ["Ga", 0.5, 0.3333, 0.4379], ["Ga", 0.6667, 0.6667, 0.4379], ["Ga", 0.8333, 1.0, 0.4379], ["Ga", 0.6667, 0.1667, 0.4379], ["Ga", 0.8333, 0.5, 0.4379], ["Ga", 0.0, 0.8333, 0.4379], ["Ga", 1.0, 0.3333, 0.4379], ["N", 0.0, 0.5, 0.424], ["N", 0.1667, 0.8333, 0.424], ["N", 0.0, 0.0, 0.424], ["N", 0.1667, 0.3333, 0.424], ["N", 0.3333, 0.6667, 0.424], ["N", 0.3333, 0.1667, 0.424], ["N", 0.5, 0.5, 0.424], ["N", 0.6667, 0.8333, 0.424], ["N", 0.5, 0.0, 0.424], ["N", 0.6667, 0.3333, 0.424], ["N", 0.8333, 0.6667, 0.424], ["N", 0.8333, 0.1667, 0.424], ["Ga", 0.0, 0.5, 0.3817], ["Ga", 0.1667, 0.8333, 0.3817], ["Ga", 0.0, 0.0, 0.3817], ["Ga", 0.1667, 0.3333, 0.3817], ["Ga", 0.3333, 0.6667, 0.3817], ["Ga", 0.3333, 0.1667, 0.3817], ["Ga", 0.5, 0.5, 0.3817], ["Ga", 0.6667, 0.8333, 0.3817], ["Ga", 0.5, 0.0, 0.3817], ["Ga", 0.6667, 0.3333, 0.3817], ["Ga", 0.8333, 0.6667, 0.3817], ["Ga", 0.8333, 0.1667, 0.3817], ["N", 0.1667, 0.6667, 0.3679], ["N", 0.3333, 1.0, 0.3679], ["N", 0.1667, 0.1667, 0.3679], ["N", 0.3333, 0.5, 0.3679], ["N", 0.5, 0.8333, 0.3679], ["N", 0.5, 0.3333, 0.3679], ["N", 0.6667, 0.6667, 0.3679], ["N", 0.8333, 1.0, 0.3679], ["N", 0.6667, 0.1667, 0.3679], ["N", 0.8333, 0.5, 0.3679], ["N", 0.0, 0.8333, 0.3679], ["N", 1.0, 0.3333, 0.3679], ["H", 0.3333, 1.0, 0.3459], ["H", 0.1667, 0.1667, 0.3459], ["H", 0.3333, 0.5, 0.3459], ["H", 0.5, 0.8333, 0.3459], ["H", 0.6667, 0.6667, 0.3459], ["H", 0.6667, 0.1667, 0.3459], ["H", 0.8333, 0.5, 0.3459], ["H", 0.0, 0.8333, 0.3459], ["H", 1.0, 0.3333, 0.3459], ["Ga", 0.0017, 0.5042, 0.0012], ["Ga", 0.1673, 0.8421, 0.0003], ["Ga", 0.0034, 0.0107, 0.0], ["Ga", 0.1692, 0.3367, 0.0009], ["Ga", 0.3306, 0.6648, 0.0023], ["Ga", 0.3428, 0.1745, 1.0], ["Ga", 0.5013, 0.5022, 0.9991], ["Ga", 0.6696, 0.8456, 0.9988], ["Ga", 0.4944, 0.9979, 0.0015], ["Ga", 0.6668, 0.3394, 0.998], ["Ga", 0.837, 0.6731, 0.9984], ["Ga", 0.8353, 0.174, 0.0016], ["N", 0.1669, 0.6743, 0.0138], ["N", 0.3321, 0.0024, 0.0153], ["N", 0.1724, 0.1713, 0.0135], ["N", 0.3355, 0.5015, 0.0147], ["N", 0.5, 0.8331, 0.0145], ["N", 0.5063, 0.34, 0.0148], ["N", 0.6709, 0.6767, 0.0116], ["N", 0.8357, 0.0065, 0.0139], ["N", 0.6634, 0.1694, 0.0128], ["N", 0.8343, 0.506, 0.0132], ["N", 0.9999, 0.8405, 0.0135], ["N", 0.0021, 0.3376, 0.0154], ["Ga", 0.1665, 0.6681, 0.0561], ["Ga", 0.3329, 0.0003, 0.0565], ["Ga", 0.168, 0.1673, 0.0558], ["Ga", 0.334, 0.4996, 0.0563], ["Ga", 0.5004, 0.8332, 0.0563], ["Ga", 0.5012, 0.3341, 0.056], ["Ga", 0.6673, 0.6681, 0.0548], ["Ga", 0.8335, 0.0003, 0.056], ["Ga", 0.6657, 0.1677, 0.0556], ["Ga", 0.8328, 0.5007, 0.0555], ["Ga", 0.9997, 0.834, 0.0557], ["Ga", 0.0006, 0.3339, 0.0566], ["N", 0.0, 0.5, 0.0699], ["N", 0.1667, 0.8333, 0.0699], ["N", 0.0, 0.0, 0.0699], ["N", 0.1667, 0.3333, 0.0699], ["N", 0.3333, 0.6667, 0.0699], ["N", 0.3333, 0.1667, 0.0699], ["N", 0.5, 0.5, 0.0699], ["N", 0.6667, 0.8333, 0.0699], ["N", 0.5, 0.0, 0.0699], ["N", 0.6667, 0.3333, 0.0699], ["N", 0.8333, 0.6667, 0.0699], ["N", 0.8333, 0.1667, 0.0699], ["Ga", 0.0, 0.5, 0.1122], ["Ga", 0.1667, 0.8333, 0.1122], ["Ga", 0.0, 0.0, 0.1122], ["Ga", 0.1667, 0.3333, 0.1122], ["Ga", 0.3333, 0.6667, 0.1122], ["Ga", 0.3333, 0.1667, 0.1122], ["Ga", 0.5, 0.5, 0.1122], ["Ga", 0.6667, 0.8333, 0.1122], ["Ga", 0.5, 0.0, 0.1122], ["Ga", 0.6667, 0.3333, 0.1122], ["Ga", 0.8333, 0.6667, 0.1122], ["Ga", 0.8333, 0.1667, 0.1122], ["N", 0.1667, 0.6667, 0.1261], ["N", 0.3333, 1.0, 0.1261], ["N", 0.1667, 0.1667, 0.1261], ["N", 0.3333, 0.5, 0.1261], ["N", 0.5, 0.8333, 0.1261], ["N", 0.5, 0.3333, 0.1261], ["N", 0.6667, 0.6667, 0.1261], ["N", 0.8333, 1.0, 0.1261], ["N", 0.6667, 0.1667, 0.1261], ["N", 0.8333, 0.5, 0.1261], ["N", 0.0, 0.8333, 0.1261], ["N", 1.0, 0.3333, 0.1261], ["Ga", 0.1667, 0.6667, 0.1683], ["Ga", 0.3333, 1.0, 0.1683], ["Ga", 0.1667, 0.1667, 0.1683], ["Ga", 0.3333, 0.5, 0.1683], ["Ga", 0.5, 0.8333, 0.1683], ["Ga", 0.5, 0.3333, 0.1683], ["Ga", 0.6667, 0.6667, 0.1683], ["Ga", 0.8333, 1.0, 0.1683], ["Ga", 0.6667, 0.1667, 0.1683], ["Ga", 0.8333, 0.5, 0.1683], ["Ga", 0.0, 0.8333, 0.1683], ["Ga", 1.0, 0.3333, 0.1683], ["N", 0.0, 0.5, 0.1822], ["N", 0.1667, 0.8333, 0.1822], ["N", 0.0, 0.0, 0.1822], ["N", 0.1667, 0.3333, 0.1822], ["N", 0.3333, 0.6667, 0.1822], ["N", 0.3333, 0.1667, 0.1822], ["N", 0.5, 0.5, 0.1822], ["N", 0.6667, 0.8333, 0.1822], ["N", 0.5, 0.0, 0.1822], ["N", 0.6667, 0.3333, 0.1822], ["N", 0.8333, 0.6667, 0.1822], ["N", 0.8333, 0.1667, 0.1822], ["Ga", 0.0, 0.5, 0.2245], ["Ga", 0.1667, 0.8333, 0.2245], ["Ga", 0.0, 0.0, 0.2245], ["Ga", 0.1667, 0.3333, 0.2245], ["Ga", 0.3333, 0.6667, 0.2245], ["Ga", 0.3333, 0.1667, 0.2245], ["Ga", 0.5, 0.5, 0.2245], ["Ga", 0.6667, 0.8333, 0.2245], ["Ga", 0.5, 0.0, 0.2245], ["Ga", 0.6667, 0.3333, 0.2245], ["Ga", 0.8333, 0.6667, 0.2245], ["Ga", 0.8333, 0.1667, 0.2245], ["N", 0.1667, 0.6667, 0.2383], ["N", 0.3333, 1.0, 0.2383], ["N", 0.1667, 0.1667, 0.2383], ["N", 0.3333, 0.5, 0.2383], ["N", 0.5, 0.8333, 0.2383], ["N", 0.5, 0.3333, 0.2383], ["N", 0.6667, 0.6667, 0.2383], ["N", 0.8333, 1.0, 0.2383], ["N", 0.6667, 0.1667, 0.2383], ["N", 0.8333, 0.5, 0.2383], ["N", 0.0, 0.8333, 0.2383], ["N", 1.0, 0.3333, 0.2383], ["H", 0.3333, 1.0, 0.2603], ["H", 0.1667, 0.1667, 0.2603], ["H", 0.3333, 0.5, 0.2603], ["H", 0.5, 0.8333, 0.2603], ["H", 0.6667, 0.6667, 0.2603], ["H", 0.6667, 0.1667, 0.2603], ["H", 0.8333, 0.5, 0.2603], ["H", 0.0, 0.8333, 0.2603], ["H", 1.0, 0.3333, 0.2603], ["Al", 0.6568, 0.357, 0.7212], ["Al", 0.9883, 0.3667, 0.8298], ["Al", 0.1193, 0.695, 0.8238], ["O", 0.5579, 0.0403, 0.8176], ["O", 0.3489, 0.1203, 0.8256], ["O", 0.5942, 0.6601, 0.6945], ["O", 0.0224, 0.2559, 0.7496], ["O", 0.9988, 0.018, 0.8618], ["O", 0.534, 0.8206, 0.7842], ["O", 0.8385, 0.1871, 0.962], ["O", 0.9999, 0.0228, 0.9591], ["O", 0.5011, 0.5173, 0.6445], ["O", 0.0399, 0.8145, 0.7339], ["Al", 0.0148, 0.882, 0.9448], ["Al", 0.953, 0.6296, 0.7294], ["Al", 0.7366, 0.0513, 0.9362], ["Al", 0.5326, 0.1555, 0.9044], ["O", 0.516, 0.9994, 0.7345], ["O", 0.3701, 0.0596, 0.7732], ["O", 0.7857, 0.8808, 0.7485], ["Al", 0.9696, 0.8466, 0.8712], ["O", 0.6917, 0.981, 0.6934], ["Al", 0.6408, 0.1035, 0.7097], ["Lu", 0.158, 0.1421, 0.8275], ["Al", 0.8516, 0.3476, 0.941], ["O", 0.4943, 0.7956, 0.9123], ["O", 0.0262, 0.7784, 0.8405], ["O", 0.4682, 0.9511, 0.6472], ["Al", 0.1592, 0.3323, 0.7756], ["O", 0.972, 0.2746, 0.8631], ["O", 0.3172, 0.6377, 0.6458], ["O", 0.5092, 0.4836, 0.9613], ["O", 0.6007, 0.4156, 0.847], ["O", 0.0768, 0.3004, 0.8096], ["Al", 0.859, 0.6279, 0.9238], ["Al", 0.8246, 0.9696, 0.664], ["Al", 0.1723, 0.6036, 0.7633], ["O", 0.1791, 0.3464, 0.6458], ["O", 0.2927, 0.8262, 0.82], ["O", 0.2293, 0.0113, 0.6878], ["O", 0.6848, 0.1692, 0.9206], ["Al", 0.323, 0.9626, 0.6622], ["O", 0.4091, 0.4878, 0.9001], ["O", 0.3928, 0.1692, 0.9631], ["O", 0.5155, 0.7607, 0.7279], ["O", 0.8732, 0.1408, 0.6475], ["Al", 0.4128, 0.238, 0.7731], ["O", 0.8846, 0.7117, 0.9585], ["O", 0.6677, 0.8178, 0.6458], ["O", 0.0615, 0.139, 0.6887], ["O", 0.8057, 0.648, 0.646], ["Al", 0.6705, 0.5059, 0.7706], ["Al", 0.9594, 0.3408, 0.7275], ["O", 0.5132, 0.3537, 0.7421], ["O", 0.6874, 0.5622, 0.9143], ["O", 0.9519, 0.6246, 0.6904], ["O", 0.9582, 0.9522, 0.6437], ["O", 0.7999, 0.3236, 0.8275], ["O", 0.2851, 0.7744, 0.7527], ["O", 0.2966, 0.8198, 0.6902], ["O", 0.7348, 0.0371, 0.8556], ["O", 0.8881, 0.4921, 0.9137], ["Al", 0.8705, 0.7735, 0.8197], ["O", 0.1629, 0.8431, 0.6437], ["O", 0.8387, 0.8603, 0.6913], ["O", 0.8705, 0.0637, 0.9129], ["O", 0.6746, 0.3504, 0.6438], ["O", 0.7713, 0.2703, 0.7241], ["Lu", 0.4341, 0.5283, 0.7303], ["Al", 0.3264, 0.3035, 0.9002], ["Al", 0.6764, 0.1512, 0.8432], ["Lu", 0.1369, 0.5877, 0.6788], ["O", 0.4877, 0.2942, 0.9096], ["O", 0.0097, 0.3635, 0.6908], ["Al", 0.5236, 0.2897, 0.6689], ["Lu", 0.0149, 0.8456, 0.6764], ["Lu", 0.0117, 0.9822, 0.7552], ["O", 0.5958, 0.6093, 0.7637], ["O", 0.5443, 0.1854, 0.6965], ["O", 0.3146, 0.2621, 0.8628], ["Al", 0.1614, 0.4903, 0.9449], ["O", 0.1576, 0.3393, 0.9616], ["O", 0.0112, 0.4912, 0.9621], ["O", 0.4363, 0.9375, 0.9634], ["O", 0.7302, 0.8069, 0.8107], ["O", 0.7914, 0.5934, 0.8024], ["O", 0.5864, 0.3465, 0.7916], ["Al", 0.6973, 0.8299, 0.7148], ["O", 0.4794, 0.6786, 0.8601], ["O", 0.7048, 0.3747, 0.9577], ["Al", 0.665, 0.7812, 0.7762], ["Lu", 0.2881, 0.953, 0.7315], ["O", 0.97, 0.5068, 0.6451], ["Al", 0.6602, 0.6571, 0.6609], ["Al", 0.2233, 0.163, 0.6992], ["O", 0.2711, 0.2634, 0.7848], ["Al", 0.8185, 0.5025, 0.6631], ["O", 0.3929, 0.1502, 0.6451], ["Al", 0.3379, 0.0079, 0.9471], ["Al", 0.581, 0.4164, 0.9384], ["Al", 0.0284, 0.2493, 0.6683], ["Al", 0.8973, 0.0962, 0.8749], ["O", 0.0083, 0.9429, 0.7992], ["O", 0.216, 0.1155, 0.7355], ["O", 0.3105, 0.5417, 0.694], ["O", 0.2621, 0.5051, 0.7613], ["O", 0.0678, 0.5949, 0.7915], ["Al", 0.4646, 0.8053, 0.9478], ["O", 0.7992, 0.7391, 0.8583], ["O", 0.978, 0.8055, 0.9085], ["Lu", 0.0306, 0.466, 0.8879], ["O", 0.1657, 0.8895, 0.96], ["Lu", 0.5732, 0.8505, 0.8312], ["Lu", 0.6025, 0.5763, 0.8735], ["Al", 0.465, 0.8452, 0.753], ["Al", 0.7147, 0.4252, 0.8197], ["Al", 0.3401, 0.4535, 0.6653], ["O", 0.1666, 0.1947, 0.9143], ["O", 0.2214, 0.5741, 0.9092], ["O", 0.3696, 0.3234, 0.6851], ["Al", 0.3856, 0.9985, 0.8087], ["O", 0.5634, 0.177, 0.8665], ["O", 0.0725, 0.5395, 0.8446], ["Al", 0.0383, 0.1921, 0.936], ["O", 0.3736, 0.0114, 0.9113], ["O", 0.6705, 0.448, 0.6884], ["O", 0.0022, 0.3336, 0.9233], ["O", 0.7842, 0.514, 0.7425], ["O", 0.3219, 0.6461, 0.9621], ["Lu", 0.4652, 0.7863, 0.6779], ["Al", 0.3928, 0.6385, 0.8947], ["O", 0.6486, 0.8949, 0.9597], ["O", 0.0452, 0.5325, 0.7336], ["Al", 0.4554, 0.2427, 0.8519]]}, "definitions": "The barrier for holes is the channel's valence edge less the insulator's, and that for electrons is the insulator's conduction edge less the channel's. By our own rule, the glass's valence edge passes over one filled level for every 20 anions, which in oxides usually puts it 0.2 to 0.7 eV under the highest, and with nitrogen can put it further. Its conduction edge passes over up to as many empty levels that are spread over fewer than ten atoms.", "run_times": ["r²SCAN and HSE06 on the channel's crystal (4 atoms): 11 s on 16 vCPUs (Intel Xeon).", "melt, quench and vibrations of the glass with PET-MAD, 6 runs (115 atoms): 2,633 to 2,758 s each on 4 vCPUs (AMD EPYC).", "r²SCAN relaxation of the glass in the DFT code, 6 runs (115 atoms): 88 to 269 s each on 16 vCPUs (AMD EPYC).", "levels of the glass in the DFT code, once with HSE06 and twice with dielectric-dependent PBE0, 6 runs (115 atoms): 212 to 676 s each on 16 vCPUs (AMD EPYC, Intel Xeon).", "melt and quench of the insulator on the channel with PET-MAD, 10 runs (302 atoms): 816 to 1,777 s each on 16 vCPUs (AMD EPYC, Intel Xeon).", "r²SCAN relaxation of the stack in the DFT code, 10 runs (392 atoms): 327 to 624 s each on 16 vCPUs (AMD EPYC, Intel Xeon)."]}